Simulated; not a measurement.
{"formula": "Sc2Mn5AlB2", "space_group": "P4/mbm", "property": "Bader charges", "method": {"name": "r²SCAN, with Bader's analysis of the density", "program": "our DFT code", "known_error": "In our tests on over 100 crystals, our DFT code's and VASP's mean charges of an element differed by 0.01 e in the median, and by about 0.3 e at most, in perchlorates, where our DFT code's match a calculation with all the electrons."}, "notes": ["Sites are numbered by element in the order of the structure's list, and are given only where an element's atoms differ by 0.05 e or more.", "A Bader charge is not an oxidation state: in a salt it's usually smaller, and in an alloy it also counts how the atoms share the space.", "Our own script averages the atoms' charges, and gives any maximum of the density on a bond between two like atoms of a non-metal or metalloid to those atoms.", "Electrons between the atoms, as in an electride, count as an atom's unless the density has a maximum there.", "The remaining notes are on the crystal's structure and ground state.", "r²SCAN can give a metal moments that are too large, or that the real one lacks, and can choose the wrong order."], "caution": "The crystal's structure or ground state is in some doubt; see the notes after the results.", "structure": {"cell": {"a": 9.129, "c": 3.114}, "sites": [["Sc", "4g", 0.1759, 0.6759, 0], ["Mn", "2c", 0, 0.5, 0.5], ["Mn", "8j", 0.0694, 0.2231, 0.5], ["Al", "2a", 0, 0, 0], ["B", "4g", 0.3815, 0.8815, 0]], "relaxed_in": "r²SCAN", "starting_structure": "a calculated one from the Alexandria database"}, "values": {"mean_charges_e": {"Sc": 1.47, "Mn": -0.14, "Al": 0.19, "B": -1.22}, "charges_of_unlike_sites_e": {"Mn1": 0.11, "Mn2": -0.2}, "mean_basin_volumes_Å3": {"Sc": 10.5, "Mn": 14.4, "Al": 14.4, "B": 11.3}}, "ground_state": {"method": "r²SCAN", "program": "our DFT code", "energy_above_hull_meV_per_atom": 63, "magnetic_order": "ferromagnetic", "kind_of_order_is_decided_in_this_method": false}, "notes_on_the_results": {"notes": ["The remaining notes are on the crystal's structure and ground state.", "The magnetic order is undecided, since the lowest states are too close to rank with confidence."]}, "run_times": {"this_property": ["Our DFT code, r²SCAN single point with Bader charges (20 atoms, 320 k-points, spin-polarised): 34 s on 16 vCPUs (AMD EPYC)."]}}